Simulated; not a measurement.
{"formula": "Pd8Cu2Ag", "space_group": "C2/m", "property": "core-level shift in X-ray photoemission", "of": {"line": "Cu 2p", "reference": "copper, in space group 225"}, "method": {"name": "r²SCAN without spin–orbit coupling, with a core electron lifted to the Fermi level on one atom in a supercell of 66 atoms, and the valence electrons relaxed (ΔSCF). Our own script subtracts the reference crystal's result", "program": "VASP 6.6.1", "known_error": "Our only tests on magnets were ten lines of Fe, Co, Ni, NiO, Co₃Sn₂S₂, CuBi₂O₄ and VN (to which r²SCAN gives moments), of which divalent Cu's lay 1.5 eV below the measured one, and the others from 0.7 below to 0.4 above, while in ionic oxides without moments most lines were about 1 eV too high."}, "notes": ["A positive shift is a higher binding energy than the reference's. The initial-state part is from the level's depth in the ground state, and the screening part is positive where the hole is screened less well than in the reference. Satellites, vibrations and surfaces are left out.", "The level's depth is from the crystal's own cell, and the screening part from two runs of the supercell with the same settings, with the hole and without. There the hole's atom is a species of its own, and the others may have softer PAW files.", "The reference was calculated at its measured structure."], "caution": "The crystal's structure or ground state is in some doubt; see the notes after the results.", "values": {"binding_energy_from_the_fermi_level_eV": 931.66, "binding_energy_shift_eV": -1.04, "initial_state_part_eV": -1.1, "screening_part_eV": 0.06, "counted_from": "the Fermi level", "reference_counted_from": "the Fermi level"}, "structure": {"cell": {"a": 13.965, "b": 3.843, "c": 6.219, "beta": 106.42}, "sites": [["Pd", "4i", 0.097, 0, 0.4615], ["Pd", "4i", 0.184, 0, 0.9137], ["Pd", "4i", 0.3573, 0, 0.8001], ["Pd", "4i", 0.4508, 0, 0.2745], ["Cu", "4i", 0.2719, 0, 0.3638], ["Ag", "2a", 0, 0, 0]], "relaxed_in": "r²SCAN", "starting_structure": "a calculated one from the Alexandria database"}, "ground_state": {"method": "r²SCAN", "program": "our DFT code", "energy_above_hull_meV_per_atom": 15, "magnetic_order": "ferromagnetic", "kind_of_order_is_decided_in_this_method": false}, "notes_on_the_results": {"notes": ["The spins were started in the crystal's ferromagnetic order. The reference, copper, is calculated with no moments allowed, so any shift includes what the moments themselves do.", "The remaining notes are on the crystal's structure and ground state.", "The magnetic order is undecided, since the lowest states are too close to rank with confidence. DFT often gives a metal weak moments that the real one lacks, so this one's may not be real."]}, "run_times": {"this_property": ["VASP, r²SCAN ground state with its core levels, 2 runs: 18 s (1 atom, 26×26×26 k-mesh) and 20 min (11 atoms, 600 k-points, spin-polarised) on 16 vCPUs.", "VASP, r²SCAN ΔSCF core-level binding energy from a ground state and a core-hole run, 2 runs: 3.9 min (27 atoms, 4×4×4 k-mesh) and 86 min (66 atoms, 36 k-points, spin-polarised) on 16 vCPUs (AMD EPYC).", "Together these used 29 vCPU-hours.", "Its runs, timed or not, include those on its reference."]}}